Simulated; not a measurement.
{"formula": "Li3AlF6", "space_group": "Pna2_1", "property": "point defect", "of": {"defect": "interstitial H"}, "method": {"name": "HSE06 supercell at one k-point, with the atoms held where r²SCAN left them after a search in PBEsol, and corrected for its size", "program": "VASP 6.6.1, with our DFT code for the band gap and the permittivities, and pydefect 0.10.1 for the correction", "known_error": "Hydrogen's levels were 0.09 eV from measured ones on average in eight semiconductors, though in wide gaps it came out deep where a shallow state is also seen."}, "notes": ["Charges from +1 to −1 were calculated, in a supercell of 80 atoms whose images lie 9.5 Å apart. There, at one mean-value k-point, away from Γ, VASP relaxed eleven defect structures with PBEsol, and then, with r²SCAN, the best at each charge that the defect held. A relaxation stops, often at its first step in the second functional, once it is predicted to gain under 4 meV more in the first or 8 meV in the second, and that gain is counted. One that runs out of steps may have up to 50 meV left. The size correction (after Kumagai and Oba) uses a static permittivity of 6.8 to 7.7 by axis.", "Only its likeliest places were calculated, so a lower one may have been missed. Only the nearest neighbours are listed, so longer bonds may be left out.", "The remaining notes are on the crystal's structure and ground state.", "The gap of a halide in r²SCAN is typically 25 to 35% too narrow, by our tests."], "caution": "Some of these results are doubtful; see the notes after them.", "structure": {"cell": {"a": 9.433, "b": 8.188, "c": 4.853}, "sites": [["Li", "4a", 0.1041, 0.0474, 0], ["Li", "4a", 0.1253, 0.6452, 0.4892], ["Li", "4a", 0.1464, 0.4517, 0.994], ["Al", "4a", 0.1285, 0.2597, 0.496], ["F", "4a", 0.0127, 0.4101, 0.6645], ["F", "4a", 0.0241, 0.257, 0.1847], ["F", "4a", 0.0279, 0.0971, 0.6445], ["F", "4a", 0.2255, 0.4334, 0.356], ["F", "4a", 0.237, 0.2659, 0.8009], ["F", "4a", 0.2458, 0.1173, 0.3221]], "relaxed_in": "r²SCAN", "starting_structure": "a calculated one from the Materials Project"}, "values": {"host_band_gap_eV": 10.7, "stable_charges": [1, -1], "transition_levels": [{"charges": "+1/-1", "above_valence_band_eV": 6.78, "below_conduction_band_eV": 3.92}]}, "ground_state": {"method": "r²SCAN", "program": "our DFT code", "energy_above_hull_meV_per_atom": 0, "magnetic_order": "none"}, "notes_on_the_results": {"notes": ["VASP then ran HSE06 on three of the defect's structures and on the perfect cell, with the atoms held. Those are the states that were stable in r²SCAN or might become so, and the hybrid hasn't tested any other charge. The valence-band top is the perfect cell's highest level, moved by r²SCAN's step from its k-point to the true top, and the gap of 10.7 eV is HSE06's by our DFT code.", "As the Fermi level rises through the gap, the defect's charge goes from +1 to −1. (+1/−1) lies 6.78 eV above the valence-band top and 3.92 eV below the conduction-band bottom. It takes more than one electron at once (negative U), and there the charge 0 lies 0.80 eV higher.", "Counting from the valence-band top, the study from r²SCAN's energies, in the same gap, has (+1/−1) at 6.72 eV.", "At a charge of +1, it has 2 F at 1.14 to 1.18 Å. At a charge of −1, it has 1 Al at 1.62 Å and 2 Li at 1.87 Å, and one F atom has moved 1.8 Å away from it.", "HSE06 often makes so wide a gap too narrow, by a few tenths of an eV or, in the widest, by over 2 eV, so levels may lie further from one edge or both than is given, and one just inside the true gap may be missed.", "Another form of this crystal is 2 meV per atom lower, so this one may be unstable to a distortion that this supercell can't hold."]}, "run_times": {"this_property": ["Our DFT code, r²SCAN single point (40 atoms, 45 k-points): 24 s on 4 vCPUs (Intel Xeon).", "Our DFT code, HSE06 single point (40 atoms, 16 k-points): 1.8 min on 16 vCPUs (AMD EPYC).", "Our DFT code, r²SCAN single point with band energies (40 atoms, 54 k-points, bands at 4 k-points): 10 s on 16 vCPUs (AMD EPYC).", "Our DFT code, r²SCAN DFPT Γ-point phonons, permittivity and Born charges with their ground state (40 atoms, 45 k-points, further k-points of its own for the field's response): 2.6 min on 16 vCPUs (AMD EPYC).", "pydefect, finite-size charge corrections, 13 runs: 2 to 4 s each on 4 vCPUs, summing to 32 s.", "Its runs, timed or not, include those on the perfect crystal, and the semilocal search for the defect's structures."]}}